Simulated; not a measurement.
{"formula": "C14H18N3OP", "space_group": "Cmc2_1", "property": "effective masses", "method": {"name": "r²SCAN+rVV10 without spin–orbit coupling or phonons, as the bare bands' conductivity masses, averaged over each edge's carriers at 300 K", "program": "The DFT code and BoltzTraP2 26.3.1"}, "notes": ["A carrier's mass is the harmonic mean over directions.", "The distance to the next band is the least at one k-point, among the states within 0.1 eV of the edge.", "Coordinates of k are in the reciprocal axes of the conventional cell.", "The remaining notes are on the crystal's structure and ground state.", "In a crystal of molecules, the gap in r²SCAN+rVV10 was typically 35 to 45% narrower than by G₀W₀ in our tests."], "caution": "Some of these results are doubtful; see the notes after them.", "values": {"electron_mass_mₑ": 1.4, "electron_masses_by_direction_mₑ": {"along b": 1.2, "along a": 1.3, "along c": 2.0}, "electron_density_of_states_mass_mₑ": 1.4, "effective_density_of_conduction_states_at_300_K_per_cm3": 4e+19, "conduction_bottom_at": "zone-boundary point k = (1, 0, 0)", "distance_to_the_next_conduction_band_eV": 0.18, "hole_mass_mₑ": 11, "hole_masses_by_direction_mₑ": {"along a": 7.8, "along c": 9.7, "along b": 20}, "hole_density_of_states_mass_mₑ": 13, "effective_density_of_valence_states_at_300_K_per_cm3": 1.1e+21, "valence_top_at": "near k = (0, 0.38, 0)", "distance_to_the_next_valence_band_eV": 0.0}, "structure": {"cell": {"a": 15.284, "b": 10.666, "c": 8.041}, "sites": [["C", "4a", 0, 0.1215, 0], ["C", "4a", 0, 0.2242, 0.273], ["C", "8b", 0.1565, 0.163, 0.6232], ["C", "8b", 0.1688, 0.4155, 0.0999], ["C", "8b", 0.1853, 0.0575, 0.7094], ["C", "8b", 0.1973, 0.3088, 0.0144], ["C", "8b", 0.2159, 0.2288, 0.5255], ["C", "8b", 0.2286, 0.4821, 0.1972], ["H", "4a", 0, 0.142, 0.8674], ["H", "4a", 0, 0.316, 0.3331], ["H", "8b", 0.0583, 0.0661, 0.03], ["H", "8b", 0.0584, 0.1736, 0.3143], ["H", "8b", 0.0672, 0.47, 0.671], ["H", "8b", 0.0894, 0.1949, 0.634], ["H", "8b", 0.141, 0.0049, 0.7882], ["H", "8b", 0.153, 0.2566, 0.9354], ["H", "8b", 0.1953, 0.3111, 0.4564], ["H", "8b", 0.2073, 0.4348, 0.7629], ["P", "4a", 0, 0.378, 0.0102], ["O", "4a", 0, 0.3668, 0.8254], ["N", "4a", 0, 0.2379, 0.0933], ["N", "8b", 0.0826, 0.4598, 0.0896]], "relaxed_in": "r²SCAN+rVV10", "starting_structure": "a measured one from the Crystallography Open Database"}, "ground_state": {"method": "r²SCAN+rVV10", "program": "dft", "energy_above_hull_meV_per_atom": 137, "magnetic_order": "none"}, "notes_on_the_results": {"notes": ["HSE06 puts the valence top at Γ, so the holes' masses may differ from these."], "on_the_method": {"known_error": "We have no test on crystals of molecules or on bands as narrow as its holes', whose masses depend strongly on the functional, and whose real carriers often hop as small polarons."}}, "run_times": {"this_property": ["r²SCAN+rVV10 single point with band energies, 6 runs (74 atoms, 16 k-points): from 20 s (bands at 1 k-point) to 3.6 min (bands at 320 k-points) on 16 vCPUs (Intel Xeon), summing to 11 min.", "BoltzTraP2, band interpolation and Boltzmann transport (74 atoms, 7 bands, 333 irreducible k-points): 4 s on 4 vCPUs (Intel Xeon).", "Together these used 2.8 vCPU-hours."]}}